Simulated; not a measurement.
{"formula": "La3Cu8Zn", "space_group": "P3m1", "property": "Bader charges", "method": {"name": "r²SCAN, with Bader's analysis of the density", "program": "our DFT code", "known_error": "In our tests on over 100 crystals, our DFT code's and VASP's mean charges of an element differed by 0.01 e in the median, and by about 0.3 e at most, in perchlorates, where our DFT code's match a calculation with all the electrons."}, "notes": ["Sites are numbered by element in the order of the structure's list, and are given only where an element's atoms differ by 0.05 e or more.", "A Bader charge is not an oxidation state: in a salt it's usually smaller, and in an alloy it also counts how the atoms share the space.", "Our own script averages the atoms' charges, and gives any maximum of the density on a bond between two like atoms of a non-metal or metalloid to those atoms.", "Electrons between the atoms, as in an electride, count as an atom's unless the density has a maximum there."], "structure": {"cell": {"a": 5.262, "c": 8.573}, "sites": [["La", "1a", 0, 0, 0], ["La", "1a", 0, 0, 0.3959], ["La", "1b", "1/3", "2/3", 0.5463], ["Cu", "1c", "2/3", "1/3", 0.4454], ["Cu", "1c", "2/3", "1/3", 0.9518], ["Cu", "3d", 0.5005, 0.4995, 0.1979], ["Cu", "3d", 0.8265, 0.1735, 0.7133], ["Zn", "1b", "1/3", "2/3", 0.9222]], "relaxed_in": "r²SCAN", "starting_structure": "a calculated one from the Alexandria database"}, "values": {"mean_charges_e": {"La": 1.21, "Cu": -0.44, "Zn": -0.11}, "charges_of_unlike_sites_e": {"La1": 1.3, "La2": 1.13, "La3": 1.21, "Cu1": -0.57, "Cu2": -0.33, "Cu3": -0.46, "Cu4": -0.42}, "mean_basin_volumes_Å3": {"La": 20.9, "Cu": 15.7, "Zn": 17.4}}, "ground_state": {"method": "r²SCAN", "program": "our DFT code", "energy_above_hull_meV_per_atom": 97, "magnetic_order": "none"}, "run_times": {"this_property": ["Our DFT code, r²SCAN single point with Bader charges (12 atoms, 450 k-points): 2.3 min on 4 vCPUs (Intel Xeon)."]}}